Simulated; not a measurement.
{"formula": "YNi9In2", "space_group": "R-3m", "property": "magnetic ground state among collinear orders", "method": {"name": "r²SCAN", "program": "dft", "known_error": "On metals of V to Ni other than oxides and halides in our tests, it told rightly whether a magnet has a net moment or is an antiferromagnet in 82 of 96, made strong magnets' net moments 14% too large on average, and gave moments to 13 of 22 that have no magnetic order. Its competing phases and elements may have used any of our builds. Put on one zero, their energies agreed within 0.13 meV per atom in nine of ten, but about one magnetic run in fifty ended in another state."}, "notes": ["The moments are spins alone, and a site's is that within a sphere whose radius is about 0.4 of its atom's shortest bond.", "A label such as Ni1 counts that element's sites, in the structure's order.", "Moments that are too large can reverse the polarisation's sign, as they do in iron.", "In our tests r²SCAN made most magnetic metals' net moments too large, a few by over half. A weak moment can be several times too large, and even a large one may not be real."], "caution": "Some of these results are doubtful; see the notes after them.", "structure": {"cell": {"a": 4.871, "c": 23.376}, "sites": [["Y", "3a", 0, 0, 0], ["Ni", "3b", 0, 0, 0.5], ["Ni", "6c", 0, 0, 0.3339], ["Ni", "18h", 0.1652, 0.8348, 0.2496], ["In", "6c", 0, 0, 0.1407]], "relaxed_in": "r²SCAN", "starting_structure": "a calculated one from the Alexandria database"}, "values": {"magnetic_order": "ferromagnetic", "kind_of_order_is_decided_in_this_method": true, "net_moment_μB_per_formula_unit": 3.03, "magnetisation_T": 0.22, "site_moments_μB": {"Y": -0.06, "Ni1": 0.28, "Ni2": 0.47, "Ni3": 0.39}, "spin_polarisation_at_fermi_level_percent": -59, "list_of_orders": [{"order": "parallel spins", "energy_meV_per_magnetic_atom": 0}, {"order": "spins opposed in all of the Ni3–Ni3 pairs at 3.91 Å (0.3 μB on only 7/9 of the Ni)", "energy_meV_per_magnetic_atom": 14.2}, {"order": "no moments", "energy_meV_per_magnetic_atom": 21}]}, "ground_state": {"method": "r²SCAN", "program": "dft", "energy_above_hull_meV_per_atom": 27}, "notes_on_the_results": {"notes": ["By their coarse meshes of k-points, the list's energies can be several meV off.", "The polarisation is averaged over about 0.1 eV, and is negative since it favours the minority spin.", "Another structure of this formula, one from the Materials Project in space group P4/mbm, lies 23 meV per atom below the crystal.", "DFT often gives a metal weak moments that the real one lacks, so this one's may not be real.", "This is the lowest state found from 13 collinear starts. The list's distances and energies, per Ni, are from rougher runs with fewer k-points, on the structure relaxed from parallel spins. With the two compared states relaxed and with the full k-points, the best other state lies 14.2 meV per Ni higher."]}}